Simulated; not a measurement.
{"formula": "InThNS2", "space_group": "P4/nmm", "property": "relaxed structure and formation energy", "method": {"name": "r²SCAN", "program": "our DFT code", "known_error": "On compounds other than oxides and halides in our tests, it missed measured formation enthalpies by 0.06 eV per atom and volumes by 1.6% on average. Its competing phases and elements may have used any of our builds. Put on one zero, their energies agreed within 0.13 meV per atom in nine of ten, but about one magnetic run in fifty ended in another state."}, "notes": ["A learned potential took the relaxation's first steps, and DFT finished it. No distortion of lower symmetry was looked for, except any that an order of spins or orbitals brings, so the crystal may be unstable against one.", "The values with spin–orbit coupling rest on a further run, with no atom moved. All the others leave it out. In our tests on ThN and ThTe, the coupling raised the formation energy by 0.01 eV per atom in our DFT code, but by 0.06 and 0.03 in VASP.", "The hull is built from a list of measured and predicted phases of these elements, in the same method. Most of those were relaxed by a learned potential and then loosely by DFT, which in a few left the potential's cell as it was.", "In our tests the cohesive energies of Th to Cm missed by up to 1 eV per atom.", "A label such as S1 counts that element's sites, in the structure's order.", "Our list of phases has no other structure of this formula, so none was compared.", "Thorium has no stable isotope, so this crystal is radioactive."], "caution": "Some of these results are doubtful; see the notes after them.", "structure": {"origin_choice": 2, "cell": {"a": 4.023, "c": 12.992}, "sites": [["In", "2c", 0.25, 0.25, 0.3932], ["Th", "2c", 0.25, 0.25, 0.9087], ["N", "2a", 0.75, 0.25, 0], ["S", "2c", 0.25, 0.25, 0.2098], ["S", "2c", 0.25, 0.25, 0.5855]], "relaxed_in": "r²SCAN", "before_relaxation": {"source": "a calculated one from the Alexandria database", "space_group": "P4/nmm", "origin_choice": 2, "cell": {"a": 4.037, "c": 13.049}, "sites": [["In", "2c", 0.25, 0.25, 0.3923], ["Th", "2c", 0.25, 0.25, 0.9091], ["N", "2a", 0.75, 0.25, 0], ["S", "2c", 0.25, 0.25, 0.2076], ["S", "2c", 0.25, 0.25, 0.5856]]}}, "values": {"formation_energy_eV_per_atom": -1.491, "energy_above_hull_meV_per_atom": 29, "cohesive_energy_eV_per_atom": 5.3, "band_gap_eV": 0.62, "gap_is_direct": false, "least_direct_gap_eV": 0.73, "density_g_per_cm3": 6.71, "volume_Å3_per_atom": 21.02, "magnetic_order": "none", "formation_energy_with_spin_orbit_eV_per_atom": -1.487, "band_gap_with_spin_orbit_eV": 0.6, "least_direct_gap_with_spin_orbit_eV": 0.63, "dimensions_of_bonding": 3, "is_polar": false, "nearest_neighbours_Å": {"Th–N": 2.33, "In–S": 2.38}, "neighbours": {"In": "6 S (1 at 2.38, 1 at 2.50 and 4 at 2.86 Å, the nearest two 180° apart)", "Th": "4 N at 2.33 Å and 4 S at 3.23 Å [1 more S at 3.91 Å]", "N": "4 Th at 2.33 Å", "S1": "1 In at 2.38 Å and 4 Th at 3.23 Å", "S2": "5 In (1 at 2.50 and 4 at 2.86 Å)"}, "shortest_distances_of_other_pairs_Å": {"Th–Th": 3.7, "In–In": 3.97}, "lowest_mixture_of_other_formulas": [{"formula": "In2S3", "space_group": "I4_1/amd", "share_of_atoms": 0.5, "formation_energy_eV_per_atom": -0.767, "structure_is_from": "the Materials Project"}, {"formula": "Th2N2S", "space_group": "P-3m1", "share_of_atoms": 0.5, "formation_energy_eV_per_atom": -2.272, "structure_is_from": "the Materials Project"}], "energy_above_that_mixture_meV_per_atom": 29}, "notes_on_the_results": {"notes": ["With a gap as narrow as this crystal's, r²SCAN can put the wrong valley lowest, as it does in Ge.", "Through its 6 S, In shares edges with 8 In, and corners with 4 In (In–S–In 169°) and 4 Th. Through its 4 N and 4 S, Th shares faces with 4 Th, edges with 4 Th, and corners with 4 In and 4 Th.", "The formation energy is relative to tetragonal In, fcc Th, N₂ molecules and orthorhombic S₈.", "No moments survive from a start with parallel spins.", "The band gap is indirect, from a point near k = (0.29, 0.29, 0) to Z. The least direct gap lies at Z. Here k is in the reciprocal axes of the conventional cell.", "At its size, the gap in r²SCAN is typically 20 to 40% too narrow, by our tests, and can be under half the real one."]}, "run_times": {"relaxation_and_ground_state": ["The learned potential PET-MAD, first guess at the structure, which DFT may not use (10 atoms): 10 s on 4 vCPUs (AMD EPYC).", "Our DFT code, r²SCAN single point, 4 runs (10 atoms): from 7 s (64 k-points) to 13 s (256 k-points) on 4 vCPUs, summing to 38 s.", "Our DFT code, r²SCAN relaxation (10 atoms, 100 k-points, 6 steps): 16 s on 4 vCPUs (AMD EPYC).", "Our DFT code, r²SCAN single point with band energies, 2 runs (10 atoms, 128 k-points): 8 s (bands at 17 k-points) and 18 s (bands at 87 k-points) on 4 vCPUs (AMD EPYC).", "Our DFT code, r²SCAN+SOC single point with band energies (10 atoms, 64 k-points, bands at 10 k-points): 7 s on 16 vCPUs (Intel Xeon).", "Together these used 7.9 vCPU-minutes."]}}